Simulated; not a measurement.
{"formula": "SrGeO3", "space_group": "Pm-3m", "property": "the elastic constants, and the bulk, shear and Young's moduli", "method": {"name": "small strains, starting from the crystal as relaxed in vdW-DF3-opt2", "program": "VASP 6.6.1", "run_in": "vdW-DF3-opt2", "as_run": ["VASP strained the relaxed crystal, in vdW-DF3-opt2."], "in_general": "The cell is strained slightly along each independent direction, its atoms are relaxed, and the elastic constants are read from the stresses, in the ground state's own method and magnetic order. The moduli are Hill's means for a dense polycrystal at 0 K. They say how a perfect crystal gives at first, and nothing of when it yields or breaks. Our DFT code, VASP or ABINIT gives the forces and stresses, and our own scripts fit the constants to them. Outside our DFT code they also relax the atoms, and they correct VASP's stress for its cutoff."}, "notes": ["VASP strained the relaxed crystal, in vdW-DF3-opt2."], "values": {"bulk_modulus_in_GPa": 174, "shear_modulus_in_GPa": 127, "Young's_modulus_in_GPa": 306}, "structure": {"cell": {"a": 3.82}, "sites": [["Sr", "1a", 0, 0, 0], ["Ge", "1b", 0.5, 0.5, 0.5], ["O", "3c", 0, 0.5, 0.5]], "relaxed_in": "vdW-DF3-opt2", "starting_structure": "a measured one from the Crystallography Open Database"}, "notes_on_the_results": {"notes": ["Elastic constants in GPa (atoms relaxed under strains of about 2%): C₁₁ = 307, C₁₂ = 108, C₄₄ = 149.", "A polycrystal, by Hill's mean: bulk modulus 174 GPa, shear modulus 127 GPa, Young's modulus 306 GPa, Poisson's ratio 0.21."]}, "run_times": {"this_calculation": ["The learned potential PET-OMat, finite-difference Hessian to precondition DFT's relaxation, 2 runs (5 atoms): 1 s each on 4 vCPUs (AMD EPYC).", "VASP, vdW-DF3-opt2 relaxation in a fixed cell for the elastic constants, 2 runs (5 atoms, 18×18×18 k-mesh, 1 step): 2.9 to 4.5 min each on 16 vCPUs (AMD EPYC).", "Together these used 2.0 vCPU-hours."]}}